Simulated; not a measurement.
{"formula": "Ba3AlO", "space_group": "Pm-3m", "property": "Bader charges", "method": {"name": "r²SCAN+rVV10, with Bader's analysis of the density", "program": "our DFT code", "known_error": "In our tests on over 100 crystals, our DFT code's and VASP's mean charges of an element differed by 0.01 e in the median, and by about 0.3 e at most, in perchlorates, where our DFT code's match a calculation with all the electrons."}, "notes": ["A Bader charge is not an oxidation state: in a salt it's usually smaller, and in an alloy it also counts how the atoms share the space.", "Our own script averages the atoms' charges, and gives any maximum of the density on a bond between two like atoms of a non-metal or metalloid to those atoms.", "Electrons between the atoms, as in an electride, count as an atom's unless the density has a maximum there."], "caution": "The crystal's structure or ground state is in some doubt; see the notes after the results.", "values": {"mean_charges_e": {"Ba": 1.12, "Al": -1.87, "O": -1.49}, "mean_basin_volumes_Å3": {"Ba": 30.3, "Al": 54.0, "O": 16.2}}, "structure": {"cell": {"a": 5.442}, "sites": [["Ba", "3c", 0, 0.5, 0.5], ["Al", "1a", 0, 0, 0], ["O", "1b", 0.5, 0.5, 0.5]], "relaxed_in": "r²SCAN+rVV10", "starting_structure": "a calculated one from the Alexandria database"}, "ground_state": {"method": "r²SCAN+rVV10", "program": "our DFT code", "energy_above_hull_meV_per_atom": 17, "magnetic_order": "ferromagnetic"}, "notes_on_the_results": {"notes": ["The remaining notes are on the crystal's structure and ground state.", "DFT often gives a metal weak moments that the real one lacks, so this one's may not be real."]}, "run_times": {"this_property": ["Our DFT code, r²SCAN+rVV10 single point with Bader charges (5 atoms, 9×9×9 k-mesh, spin-polarised): 22 s on 4 vCPUs (AMD EPYC)."]}}